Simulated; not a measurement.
{"formula": "CsSrCrO4", "space_group": "P2_1/m", "property": "magnetic ground state among collinear orders", "method": {"name": "r²SCAN+U (U = 1 eV on Cr)", "program": "dft", "known_error": "On oxides and halides with a U in our tests, it told rightly whether a magnet has a net moment or is an antiferromagnet in 158 of 184, missed measured ordered moments by 0.3 μB on average, and gave an order to 10 of 11 that really have none. Its competing phases and elements may have used any of our builds. Put on one zero, their energies agreed within 0.13 meV per atom in nine of ten, but about one magnetic run in fifty ended in another state."}, "notes": ["The moments are spins alone, and a site's is that within a sphere whose radius is about 0.4 of its atom's shortest bond."], "caution": "Some of these results are doubtful; see the notes after them.", "values": {"magnetic_order": "ferromagnetic", "kind_of_order_is_decided_in_this_method": false, "net_moment_μB_per_formula_unit": 1.0, "magnetisation_T": 0.085, "site_moments_μB": {"Cr": 0.76}, "list_of_orders": [{"order": "spins opposed in none of the Cr–Cr pairs at 4.65 Å, none at 5.28 Å, all at 6.01 Å and none at 6.07 Å", "energy_meV_per_magnetic_atom": 0.0}, {"order": "parallel spins", "energy_meV_per_magnetic_atom": 0}, {"order": "spins opposed in none of the Cr–Cr pairs at 4.65 Å, all at 5.28 Å, all at 6.01 Å and all at 6.07 Å", "energy_meV_per_magnetic_atom": 0.0}, {"order": "spins opposed in none of the Cr–Cr pairs at 4.65 Å, all at 5.28 Å, none at 6.01 Å and all at 6.07 Å", "energy_meV_per_magnetic_atom": 0.1}, {"order": "spins opposed in all of the Cr–Cr pairs at 4.65 Å, none at 5.28 Å, all at 6.01 Å and all at 6.07 Å", "energy_meV_per_magnetic_atom": 0.7}]}, "structure": {"cell": {"a": 6.073, "b": 5.907, "c": 7.981, "beta": 106.82}, "sites": [["Cs", "2e", 0.2057, 0.25, 0.4319], ["Sr", "2e", 0.2735, 0.25, 0.9514], ["Cr", "2e", 0.729, 0.25, 0.8327], ["O", "2e", 0.9066, 0.25, 0.7032], ["O", "2e", 0.9069, 0.25, 0.0405], ["O", "4f", 0.4519, 0.5239, 0.1925]], "relaxed_in": "r²SCAN+U (U = 1 eV on Cr)", "starting_structure": "a calculated one from the Alexandria database"}, "ground_state": {"method": "r²SCAN+U", "program": "dft", "energy_above_hull_meV_per_atom": 54}, "notes_on_the_results": {"notes": ["By their coarse meshes of k-points, the list's energies can be several meV off.", "The lowest orders that were compared lie within 1 meV per magnetic atom of each other, so in this method the crystal would order only below about 10 K, if at all, unless other pairs of spins couple more strongly.", "The magnetic order is undecided, since the lowest states are too close to rank with confidence. One of them has opposed spins and no net moment, and the values are for another.", "This is the lowest state found from 11 collinear starts. The list's distances and energies, per Cr, are from rougher runs with fewer k-points, on the structure relaxed from parallel spins. With the full k-points, and relaxed only where that promised a gain, the best other state lies within 0.1 meV per Cr of it. In the rougher runs, an opposed order at +0.2 meV per Cr has a gap in r²SCAN+U that is 0.23 eV wider than parallel spins'. The list leaves out further states, from +0.1 up.", "The electrons with a U may settle in several states, and this is the lowest that a search found in this cell. A run that starts from free atoms' orbitals, with high parallel spins, ends instead in another insulating state. That lies 11 meV per atom above the lowest state that a search of the orbitals finds, with both on a starting guess that a learned potential had relaxed and DFT hadn't.", "In our tests on oxides of tetravalent or pentavalent Cr, so narrow a gap in r²SCAN with a U was typically a quarter of HSE06's. So it may be several times too narrow, though the only one that we could set against measurement was too wide."]}}